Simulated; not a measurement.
{"material": "amorphous Hf₂Y₂O₇ on InP", "family": "amorphous insulators on silicon, germanium and other cubic channels", "design": {"channel": "InP", "host": "Hf", "guest": "Y", "share": 0.5, "nitrogen": 0}, "what": "one periodic stack of amorphous Hf₂Y₂O₇ and InP(001), with two interfaces", "formula": "Hf24In48Y24O96P40", "method": "A stack is periodic, with two abrupt interfaces on InP(001), and has no native oxide, interlayer, hydrogen or fixed charge. Both of the channel's faces end in In. The insulator has just enough extra anions to take the electrons of the faces' cut bonds. The insulator was melted and quenched between the faces by the learned potential PET-MAD, with every mass set to 25 u, under restraints that keep the channel whole, its back bonds free of anions, the anions apart and the film unpolarised. Then r²SCAN relaxed it for up to about eight steps at one k-point, with the channel's inner planes held, and lined up the two sides by the potentials at their atoms. The insulator's edges are medians over 6 cells of the glass alone, which PET-MAD quenched and r²SCAN relaxed. They are from PBE0 with 1/ε∞ of exact exchange, in one snapshot of PET-MAD's zero-point and 300 K vibrations. The channel's edges are HSE06's at r²SCAN's lattice, with the valence edge raised as spin–orbit coupling raises r²SCAN's. The code is our DFT code, but for the channel's lattice and spin–orbit shift and the glass's ε∞, which are VASP's.", "check_against_measurements": {"summary": "This method failed its check, against internal photoemission from one group on 12 channels and photoemission from seven groups on silicon. Between channels, a change in the insulator's conduction edge over the channel's valence edge was 0.68 eV off (root mean square), where 0.5 was allowed and predicting no change gives 0.70. A change of insulator was 0.69 eV off for electrons, against 0.64, and 0.87 for holes, against 0.92. Without silica, both were about twice as far off as predicting no change. Against internal photoemission, the conduction edges of insulators other than silica lay 0.5 eV too low on silicon, on average, and 0.5 eV too high on germanium. Barriers for holes were 0.7 eV too high on average, and Al₂O₃'s and HfO₂'s on silicon 0.9 to 2.3 eV too high. Nine of the alloy channels weren't compared, SiGe among them. The channel's gap, which the barrier for electrons subtracts, is unchecked, as are the density, the permittivity and the bonds.", "properties": {}}, "caveats": ["The potential feels no long-range field, and it sets where the ions near the interface end up, and so the interface's dipole. Melting eight pairs again in r²SCAN moved their mean barriers by up to 0.7 eV, and the standard errors leave that out.", "A stack has a gap if r²SCAN gives it over 0.3 eV at its one k-point. The others are averaged in, and the mean is unsound if they are the majority.", "By our own rule, a cell is partly crystallised if its cations' strongest Bragg peak is over half a perfect crystal's. Glassy ones have 0.15 to 0.4 of it, and some lie between.", "The hybrid's gaps of these glasses can miss those of real films by about 2 eV either way. Silica's is 9.9 eV against a measured 8.9 (Afanas'ev and Stesmans, 2000)."], "this_stack": {"electron_barrier_ev": 2.679, "hole_barrier_ev": 2.176, "r2scan_gap_at_one_k_point_ev": 1.829}, "mean_of_all_stacks": {"electron_barrier_ev": 2.709, "hole_barrier_ev": 2.146, "percent_with_a_gap": 100.0}, "partly_crystallised": false, "strongest_bragg_peak_of_the_cations": 0.287, "mean_atom_of_the_channel_faces": {"bonds_to_insulator_anions": 2.312, "bonds_to_insulator_cations": 0.125, "bonds_along_the_face": 0.0, "share_with_under_four_bonds": 0.0}, "largest_force_left_ev_angstrom": 0.083, "quench_ps": 13.8, "structure_from_learned_potential": {"lattice_angstrom": [[11.81, 0.0, 0.0], [0.0, 11.81, 0.0], [0.0, 0.0, 30.682]], "sites_fractional": [["In", 0.9746, 0.9795, 0.4787], ["In", 0.2732, 0.2589, 0.4675], ["In", 0.0483, 0.4866, 0.4989], ["In", 0.2555, 0.724, 0.4855], ["In", 0.5109, 0.0053, 0.4937], ["In", 0.7907, 0.2837, 0.4863], ["In", 0.4935, 0.4749, 0.4846], ["In", 0.7585, 0.7497, 0.4788], ["P", 0.1304, 0.3821, 0.4308], ["P", 0.394, 0.1144, 0.4329], ["P", 0.1311, 0.8658, 0.4383], ["P", 0.3819, 0.613, 0.434], ["P", 0.6351, 0.3726, 0.436], ["P", 0.8699, 0.1251, 0.433], ["P", 0.6223, 0.8796, 0.4368], ["P", 0.8858, 0.6099, 0.4407], ["In", 0.9998, 0.2493, 0.3854], ["In", 0.2488, 0.9957, 0.3868], ["In", 0.9987, 0.7441, 0.3884], ["In", 0.2537, 0.5037, 0.3829], ["In", 0.5082, 0.2529, 0.385], ["In", 0.7463, 0.9999, 0.3849], ["In", 0.5003, 0.7507, 0.3866], ["In", 0.7538, 0.5047, 0.3869], ["P", 0.125, 0.125, 0.3368], ["P", 0.375, 0.375, 0.3368], ["P", 0.125, 0.625, 0.3368], ["P", 0.375, 0.875, 0.3368], ["P", 0.625, 0.125, 0.3368], ["P", 0.875, 0.375, 0.3368], ["P", 0.625, 0.625, 0.3368], ["P", 0.875, 0.875, 0.3368], ["In", 0.0, 0.0, 0.2887], ["In", 0.25, 0.25, 0.2887], ["In", 0.0, 0.5, 0.2887], ["In", 0.25, 0.75, 0.2887], ["In", 0.5, 0.0, 0.2887], ["In", 0.75, 0.25, 0.2887], ["In", 0.5, 0.5, 0.2887], ["In", 0.75, 0.75, 0.2887], ["P", 0.125, 0.375, 0.2406], ["P", 0.375, 0.125, 0.2406], ["P", 0.125, 0.875, 0.2406], ["P", 0.375, 0.625, 0.2406], ["P", 0.625, 0.375, 0.2406], ["P", 0.875, 0.125, 0.2406], ["P", 0.625, 0.875, 0.2406], ["P", 0.875, 0.625, 0.2406], ["In", 0.0, 0.25, 0.1925], ["In", 0.25, 0.0, 0.1925], ["In", 0.0, 0.75, 0.1925], ["In", 0.25, 0.5, 0.1925], ["In", 0.5, 0.25, 0.1925], ["In", 0.75, 0.0, 0.1925], ["In", 0.5, 0.75, 0.1925], ["In", 0.75, 0.5, 0.1925], ["P", 0.125, 0.125, 0.1443], ["P", 0.375, 0.375, 0.1443], ["P", 0.125, 0.625, 0.1443], ["P", 0.375, 0.875, 0.1443], ["P", 0.625, 0.125, 0.1443], ["P", 0.875, 0.375, 0.1443], ["P", 0.625, 0.625, 0.1443], ["P", 0.875, 0.875, 0.1443], ["In", 0.9962, 0.0029, 0.098], ["In", 0.2493, 0.2515, 0.0961], ["In", 0.998, 0.5056, 0.0955], ["In", 0.2472, 0.7529, 0.0964], ["In", 0.4971, 0.0049, 0.0936], ["In", 0.7472, 0.252, 0.0965], ["In", 0.4991, 0.5025, 0.094], ["In", 0.7492, 0.7534, 0.0938], ["P", 0.1284, 0.3833, 0.0478], ["P", 0.3634, 0.1234, 0.0454], ["P", 0.1241, 0.8858, 0.0507], ["P", 0.3666, 0.6279, 0.0471], ["P", 0.6304, 0.3755, 0.0453], ["P", 0.8663, 0.1194, 0.0487], ["P", 0.633, 0.8884, 0.0412], ["P", 0.8832, 0.6376, 0.0449], ["In", 0.993, 0.2523, 0.0081], ["In", 0.2081, 0.017, 0.9919], ["In", 0.0102, 0.7806, 0.9935], ["In", 0.2691, 0.485, 0.9923], ["In", 0.4871, 0.2552, 0.0009], ["In", 0.7723, 0.0009, 0.9878], ["In", 0.4894, 0.7628, 0.0033], ["In", 0.7687, 0.4954, 0.9998], ["Y", 0.0067, 0.5064, 0.9414], ["O", 0.5192, 0.1637, 0.9431], ["O", 0.6144, 0.3849, 0.9199], ["O", 0.6302, 0.0409, 0.5442], ["O", 0.753, 0.1359, 0.7986], ["Y", 0.0252, 0.7602, 0.5628], ["O", 0.9758, 0.6591, 0.8197], ["O", 0.1052, 0.3717, 0.7829], ["Hf", 0.1605, 0.2088, 0.9124], ["O", 0.4253, 0.0323, 0.7636], ["Hf", 0.9381, 0.3855, 0.713], ["O", 0.8423, 0.9678, 0.8652], ["Hf", 0.4992, 0.5165, 0.929], ["O", 0.5199, 0.3205, 0.82], ["O", 0.2902, 0.2077, 0.6056], ["O", 0.8082, 0.6901, 0.7627], ["O", 0.2663, 0.1781, 0.7979], ["O", 0.6652, 0.2085, 0.8665], ["O", 0.2138, 0.6651, 0.868], ["O", 0.4032, 0.4404, 0.748], ["Hf", 0.0236, 0.2202, 0.5464], ["Y", 0.6287, 0.0212, 0.7541], ["Hf", 0.1281, 0.2045, 0.764], ["Y", 0.7941, 0.285, 0.9123], ["O", 0.4476, 0.7012, 0.7965], ["O", 0.3808, 0.6991, 0.6226], ["O", 0.8669, 0.8597, 0.9597], ["O", 0.3926, 0.0215, 0.5431], ["O", 0.0573, 0.0443, 0.7735], ["O", 0.0765, 0.1361, 0.9669], ["O", 0.5278, 0.6106, 0.875], ["O", 0.7813, 0.1018, 0.9325], ["O", 0.0524, 0.6232, 0.6159], ["O", 0.4981, 0.094, 0.6806], ["O", 0.65, 0.7538, 0.5333], ["Y", 0.1715, 0.2236, 0.6603], ["O", 0.2324, 0.8627, 0.7854], ["O", 0.7796, 0.3279, 0.7369], ["Hf", 0.3728, 0.0059, 0.7028], ["O", 0.1152, 0.3903, 0.5578], ["Y", 0.223, 0.0464, 0.5675], ["O", 0.8785, 0.787, 0.6056], ["O", 0.5187, 0.6392, 0.709], ["O", 0.9581, 0.7036, 0.6918], ["O", 0.0616, 0.3713, 0.6543], ["O", 0.3302, 0.5827, 0.9345], ["Hf", 0.1291, 0.7462, 0.8217], ["O", 0.0139, 0.8112, 0.7652], ["O", 0.2873, 0.4455, 0.6212], ["O", 0.1803, 0.3184, 0.8635], ["O", 0.8472, 0.4901, 0.6768], ["Y", 0.828, 0.8327, 0.7099], ["O", 0.5772, 0.205, 0.6108], ["O", 0.691, 0.323, 0.5419], ["O", 0.7944, 0.2548, 0.6297], ["O", 0.0414, 0.8542, 0.8581], ["O", 0.9964, 0.2117, 0.7114], ["Y", 0.9016, 0.1079, 0.6508], ["O", 0.169, 0.6379, 0.7692], ["O", 0.113, 0.6445, 0.5163], ["O", 0.0728, 0.5066, 0.7139], ["O", 0.9697, 0.219, 0.7989], ["Hf", 0.2731, 0.343, 0.5667], ["O", 0.5867, 0.2189, 0.7496], ["O", 0.0618, 0.0528, 0.5287], ["O", 0.7424, 0.7245, 0.8595], ["Y", 0.7456, 0.8848, 0.5715], ["O", 0.9067, 0.4883, 0.7663], ["Y", 0.6667, 0.4595, 0.5925], ["Hf", 0.2288, 0.4701, 0.754], ["Hf", 0.876, 0.6331, 0.6367], ["O", 0.5682, 0.8517, 0.6078], ["O", 0.0547, 0.1568, 0.6078], ["Hf", 0.8869, 0.1022, 0.7584], ["O", 0.9676, 0.9677, 0.6945], ["O", 0.1056, 0.6522, 0.9627], ["O", 0.1646, 0.8605, 0.5869], ["Hf", 0.6884, 0.2976, 0.7946], ["Y", 0.2498, 0.7599, 0.9275], ["O", 0.7337, 0.6931, 0.6719], ["Y", 0.3374, 0.7254, 0.7409], ["Y", 0.6962, 0.5379, 0.7185], ["O", 0.0527, 0.4926, 0.8747], ["O", 0.4336, 0.1114, 0.8674], ["O", 0.2874, 0.4877, 0.8172], ["O", 0.2936, 0.1043, 0.9411], ["Y", 0.8074, 0.5621, 0.8235], ["O", 0.8273, 0.578, 0.9405], ["O", 0.572, 0.6146, 0.6212], ["O", 0.9858, 0.2516, 0.897], ["O", 0.2385, 0.3024, 0.7222], ["Hf", 0.6931, 0.0348, 0.8684], ["Hf", 0.721, 0.1775, 0.5764], ["O", 0.6184, 0.9417, 0.8209], ["O", 0.1222, 0.8918, 0.9493], ["Y", 0.4971, 0.0414, 0.604], ["Hf", 0.145, 0.5148, 0.6506], ["Hf", 0.236, 0.4825, 0.8801], ["O", 0.8636, 0.1631, 0.5381], ["O", 0.4281, 0.4117, 0.9799], ["Hf", 0.5718, 0.7644, 0.6676], ["O", 0.8313, 0.3801, 0.8476], ["O", 0.365, 0.3698, 0.5119], ["Hf", 0.1009, 0.9245, 0.7301], ["Hf", 0.4353, 0.0087, 0.9226], ["O", 0.774, 0.0311, 0.6115], ["O", 0.5984, 0.9318, 0.9096], ["O", 0.5869, 0.6483, 0.9629], ["O", 0.1999, 0.2104, 0.5273], ["Y", 0.4372, 0.5218, 0.6631], ["O", 0.646, 0.8809, 0.7058], ["O", 0.774, 0.1052, 0.7072], ["O", 0.8853, 0.3675, 0.9723], ["O", 0.3847, 0.8731, 0.9654], ["Y", 0.5282, 0.7914, 0.8486], ["O", 0.2721, 0.5714, 0.6954], ["O", 0.5351, 0.5392, 0.5443], ["O", 0.3705, 0.8884, 0.8773], ["O", 0.327, 0.9818, 0.6316], ["O", 0.8202, 0.9456, 0.7677], ["O", 0.2107, 0.0727, 0.7095], ["O", 0.4189, 0.8446, 0.6926], ["Y", 0.8707, 0.828, 0.8191], ["Hf", 0.5086, 0.701, 0.5669], ["O", 0.1742, 0.3995, 0.9421], ["Y", 0.7387, 0.7327, 0.9293], ["O", 0.5993, 0.4207, 0.6694], ["Hf", 0.9897, 0.6351, 0.7496], ["Y", 0.2933, 0.0138, 0.827], ["Hf", 0.0084, 0.3459, 0.841], ["O", 0.9459, 0.3466, 0.5071], ["Y", 0.4103, 0.2548, 0.7643], ["Y", 0.9999, 0.9852, 0.9043], ["Y", 0.4751, 0.5155, 0.8133], ["Hf", 0.5078, 0.2651, 0.8854], ["O", 0.4023, 0.4059, 0.8876], ["O", 0.1455, 0.075, 0.8744], ["O", 0.8141, 0.5521, 0.5863], ["O", 0.3793, 0.7523, 0.5311], ["O", 0.8833, 0.8535, 0.5157], ["O", 0.2022, 0.8235, 0.6925], ["Hf", 0.2745, 0.8221, 0.6343], ["O", 0.6598, 0.4828, 0.789], ["Y", 0.6505, 0.2397, 0.6787]]}, "structure_after_r2scan": {"lattice_angstrom": [[11.81, 0.0, 0.0], [0.0, 11.81, 0.0], [0.0, 0.0, 30.682]], "sites_fractional": [["In", 0.9674, 0.9756, 0.4787], ["In", 0.2687, 0.254, 0.4676], ["In", 0.0407, 0.4813, 0.4984], ["In", 0.2488, 0.7213, 0.4851], ["In", 0.505, 0.9979, 0.4937], ["In", 0.7829, 0.2795, 0.4859], ["In", 0.4871, 0.4715, 0.4848], ["In", 0.7537, 0.746, 0.4786], ["P", 0.1279, 0.3791, 0.4308], ["P", 0.3925, 0.1118, 0.433], ["P", 0.1278, 0.8656, 0.4383], ["P", 0.3781, 0.6112, 0.4341], ["P", 0.6306, 0.3724, 0.4357], ["P", 0.866, 0.123, 0.4329], ["P", 0.6197, 0.8771, 0.4365], ["P", 0.8832, 0.6074, 0.4407], ["In", 0.9976, 0.2469, 0.3859], ["In", 0.2474, 0.9949, 0.3869], ["In", 0.9972, 0.7427, 0.3887], ["In", 0.2515, 0.501, 0.3831], ["In", 0.5055, 0.251, 0.3851], ["In", 0.7441, 0.9977, 0.3849], ["In", 0.498, 0.7481, 0.3869], ["In", 0.7518, 0.503, 0.3869], ["P", 0.125, 0.125, 0.3368], ["P", 0.375, 0.375, 0.3368], ["P", 0.125, 0.625, 0.3368], ["P", 0.375, 0.875, 0.3368], ["P", 0.625, 0.125, 0.3368], ["P", 0.875, 0.375, 0.3368], ["P", 0.625, 0.625, 0.3368], ["P", 0.875, 0.875, 0.3368], ["In", 0.0, 0.0, 0.2887], ["In", 0.25, 0.25, 0.2887], ["In", 0.0, 0.5, 0.2887], ["In", 0.25, 0.75, 0.2887], ["In", 0.5, 0.0, 0.2887], ["In", 0.75, 0.25, 0.2887], ["In", 0.5, 0.5, 0.2887], ["In", 0.75, 0.75, 0.2887], ["P", 0.125, 0.375, 0.2406], ["P", 0.375, 0.125, 0.2406], ["P", 0.125, 0.875, 0.2406], ["P", 0.375, 0.625, 0.2406], ["P", 0.625, 0.375, 0.2406], ["P", 0.875, 0.125, 0.2406], ["P", 0.625, 0.875, 0.2406], ["P", 0.875, 0.625, 0.2406], ["In", 0.0, 0.25, 0.1925], ["In", 0.25, 0.0, 0.1925], ["In", 0.0, 0.75, 0.1925], ["In", 0.25, 0.5, 0.1925], ["In", 0.5, 0.25, 0.1925], ["In", 0.75, 0.0, 0.1925], ["In", 0.5, 0.75, 0.1925], ["In", 0.75, 0.5, 0.1925], ["P", 0.125, 0.125, 0.1443], ["P", 0.375, 0.375, 0.1443], ["P", 0.125, 0.625, 0.1443], ["P", 0.375, 0.875, 0.1443], ["P", 0.625, 0.125, 0.1443], ["P", 0.875, 0.375, 0.1443], ["P", 0.625, 0.625, 0.1443], ["P", 0.875, 0.875, 0.1443], ["In", 0.9959, 0.0032, 0.0977], ["In", 0.2492, 0.2508, 0.0957], ["In", 0.9982, 0.5049, 0.0955], ["In", 0.2474, 0.7524, 0.0964], ["In", 0.4958, 0.0057, 0.0935], ["In", 0.7465, 0.2523, 0.0961], ["In", 0.4984, 0.5025, 0.0937], ["In", 0.7479, 0.7538, 0.0937], ["P", 0.1258, 0.381, 0.0471], ["P", 0.3609, 0.1216, 0.0446], ["P", 0.1222, 0.8836, 0.0506], ["P", 0.364, 0.6263, 0.0464], ["P", 0.6282, 0.375, 0.0443], ["P", 0.8637, 0.1176, 0.0482], ["P", 0.6296, 0.8876, 0.0409], ["P", 0.882, 0.6367, 0.0451], ["In", 0.9897, 0.2499, 0.0071], ["In", 0.2056, 0.0115, 0.9911], ["In", 0.0068, 0.778, 0.9935], ["In", 0.2622, 0.4853, 0.9914], ["In", 0.4835, 0.256, 1.0], ["In", 0.7682, 0.9987, 0.9873], ["In", 0.4842, 0.7635, 0.0026], ["In", 0.7681, 0.4946, 0.9998], ["Y", 0.001, 0.5042, 0.9404], ["O", 0.5125, 0.1622, 0.9422], ["O", 0.608, 0.3832, 0.9196], ["O", 0.6247, 0.0358, 0.5435], ["O", 0.7458, 0.135, 0.7973], ["Y", 0.0192, 0.7557, 0.562], ["O", 0.9687, 0.6558, 0.8194], ["O", 0.0979, 0.3676, 0.7822], ["Hf", 0.1536, 0.2062, 0.9117], ["O", 0.4179, 0.0265, 0.7624], ["Hf", 0.9295, 0.3815, 0.7121], ["O", 0.8363, 0.9652, 0.8655], ["Hf", 0.4931, 0.5155, 0.9284], ["O", 0.5127, 0.3165, 0.8191], ["O", 0.2816, 0.2024, 0.605], ["O", 0.8016, 0.6847, 0.7623], ["O", 0.2587, 0.1724, 0.7966], ["O", 0.6592, 0.2063, 0.8661], ["O", 0.2075, 0.6621, 0.8672], ["O", 0.3954, 0.436, 0.7475], ["Hf", 0.016, 0.214, 0.5461], ["Y", 0.622, 0.0178, 0.7545], ["Hf", 0.1202, 0.2007, 0.7633], ["Y", 0.7875, 0.2841, 0.912], ["O", 0.4399, 0.698, 0.7957], ["O", 0.3681, 0.6904, 0.6195], ["O", 0.8631, 0.8582, 0.9589], ["O", 0.3865, 0.0172, 0.5427], ["O", 0.0503, 0.0406, 0.7731], ["O", 0.0702, 0.1317, 0.9658], ["O", 0.5221, 0.6071, 0.8736], ["O", 0.7734, 0.1005, 0.9322], ["O", 0.0445, 0.6176, 0.6151], ["O", 0.4893, 0.0899, 0.6793], ["O", 0.6438, 0.7496, 0.5325], ["Y", 0.1628, 0.2191, 0.6597], ["O", 0.2237, 0.8591, 0.7839], ["O", 0.7672, 0.3292, 0.7345], ["Hf", 0.3656, 0.0013, 0.7018], ["O", 0.1068, 0.3842, 0.5568], ["Y", 0.2169, 0.0405, 0.5672], ["O", 0.8727, 0.7837, 0.6046], ["O", 0.5105, 0.6354, 0.7079], ["O", 0.9509, 0.6993, 0.6914], ["O", 0.0528, 0.3673, 0.6541], ["O", 0.3248, 0.5816, 0.9338], ["Hf", 0.1216, 0.742, 0.8209], ["O", 0.0052, 0.8072, 0.7645], ["O", 0.2772, 0.4391, 0.6207], ["O", 0.1741, 0.3149, 0.8625], ["O", 0.8406, 0.4873, 0.6758], ["Y", 0.8208, 0.8274, 0.7108], ["O", 0.5687, 0.2015, 0.6095], ["O", 0.6854, 0.3192, 0.5416], ["O", 0.7862, 0.25, 0.6294], ["O", 0.0365, 0.8519, 0.8574], ["O", 0.9882, 0.2073, 0.7107], ["Y", 0.8923, 0.1025, 0.6511], ["O", 0.1617, 0.6339, 0.7685], ["O", 0.1063, 0.6403, 0.5151], ["O", 0.0654, 0.5022, 0.7135], ["O", 0.9616, 0.2159, 0.7982], ["Hf", 0.2649, 0.3378, 0.5661], ["O", 0.578, 0.2149, 0.7485], ["O", 0.0553, 0.0479, 0.5284], ["O", 0.7366, 0.7217, 0.8591], ["Y", 0.7385, 0.8809, 0.5711], ["O", 0.8995, 0.483, 0.7661], ["Y", 0.6597, 0.4551, 0.5927], ["Hf", 0.2213, 0.4655, 0.7535], ["Hf", 0.8692, 0.6305, 0.636], ["O", 0.5604, 0.8464, 0.6072], ["O", 0.0454, 0.1521, 0.6076], ["Hf", 0.8803, 0.097, 0.7581], ["O", 0.959, 0.9643, 0.6952], ["O", 0.101, 0.6487, 0.962], ["O", 0.1593, 0.8547, 0.5856], ["Hf", 0.6796, 0.2949, 0.793], ["Y", 0.244, 0.7579, 0.9266], ["O", 0.7274, 0.6893, 0.6715], ["Y", 0.33, 0.7204, 0.7399], ["Y", 0.6886, 0.5315, 0.7175], ["O", 0.0468, 0.4898, 0.8737], ["O", 0.4264, 0.1096, 0.8667], ["O", 0.28, 0.4843, 0.8163], ["O", 0.2873, 0.1016, 0.9404], ["Y", 0.7991, 0.5599, 0.8227], ["O", 0.8219, 0.5775, 0.9403], ["O", 0.5644, 0.6128, 0.621], ["O", 0.9792, 0.2494, 0.8964], ["O", 0.2307, 0.2981, 0.7216], ["Hf", 0.6876, 0.0327, 0.8695], ["Hf", 0.7134, 0.173, 0.5762], ["O", 0.612, 0.9403, 0.8219], ["O", 0.1166, 0.8876, 0.9488], ["Y", 0.4905, 0.0363, 0.6037], ["Hf", 0.1372, 0.5106, 0.6505], ["Hf", 0.2298, 0.4797, 0.8792], ["O", 0.8561, 0.1576, 0.538], ["O", 0.4216, 0.4109, 0.9788], ["Hf", 0.5665, 0.7605, 0.6675], ["O", 0.8249, 0.3783, 0.8473], ["O", 0.3585, 0.3666, 0.5117], ["Hf", 0.0944, 0.9199, 0.73], ["Hf", 0.4294, 0.0073, 0.9218], ["O", 0.763, 0.0261, 0.6121], ["O", 0.5925, 0.9304, 0.9106], ["O", 0.5789, 0.6504, 0.961], ["O", 0.1936, 0.2047, 0.5266], ["Y", 0.4291, 0.5191, 0.6614], ["O", 0.6382, 0.877, 0.7061], ["O", 0.7662, 0.1029, 0.7072], ["O", 0.8815, 0.3661, 0.9717], ["O", 0.3764, 0.8734, 0.9651], ["Y", 0.5205, 0.7879, 0.8477], ["O", 0.2644, 0.5674, 0.6946], ["O", 0.5275, 0.5343, 0.5446], ["O", 0.3644, 0.8858, 0.8767], ["O", 0.3195, 0.9763, 0.6304], ["O", 0.8114, 0.9418, 0.768], ["O", 0.2033, 0.0679, 0.7084], ["O", 0.4096, 0.8387, 0.6903], ["Y", 0.8643, 0.8252, 0.8194], ["Hf", 0.5021, 0.6973, 0.5662], ["O", 0.1689, 0.3976, 0.941], ["Y", 0.7326, 0.7325, 0.9288], ["O", 0.5911, 0.4171, 0.6673], ["Hf", 0.9823, 0.6304, 0.7491], ["Y", 0.2843, 0.0096, 0.8266], ["Hf", 0.001, 0.3428, 0.8403], ["O", 0.9403, 0.3391, 0.5049], ["Y", 0.4022, 0.2507, 0.764], ["Y", 0.9951, 0.9809, 0.9045], ["Y", 0.4678, 0.5115, 0.8127], ["Hf", 0.502, 0.263, 0.8847], ["O", 0.3972, 0.4049, 0.8862], ["O", 0.1395, 0.0727, 0.8737], ["O", 0.8059, 0.5499, 0.5856], ["O", 0.3771, 0.7507, 0.5285], ["O", 0.877, 0.8491, 0.5153], ["O", 0.1928, 0.8185, 0.6913], ["Hf", 0.2675, 0.8162, 0.6336], ["O", 0.6517, 0.4792, 0.7882], ["Y", 0.6407, 0.2354, 0.6779]]}, "definitions": "The barrier for holes is the channel's valence edge less the insulator's, and that for electrons is the insulator's conduction edge less the channel's. By our own rule, the glass's valence edge passes over one filled level for every 20 anions, which in oxides usually puts it 0.2 to 0.7 eV under the highest, and with nitrogen can put it further. Its conduction edge passes over up to as many empty levels that are spread over fewer than ten atoms.", "run_times": ["r²SCAN and HSE06 on the channel's crystal in our DFT code (8 atoms): 28 s on 16 vCPUs (AMD EPYC).", "melt, quench and vibrations of the glass with PET-MAD, 6 runs (99 atoms): 831 to 927 s each on 4 vCPUs (Intel Xeon).", "r²SCAN relaxation of the glass in our DFT code, 6 runs (99 atoms): 112 to 301 s each on 16 vCPUs (AMD EPYC, Intel Xeon).", "levels of the glass in our DFT code, once with HSE06 and twice with dielectric-dependent PBE0, 6 runs (99 atoms): 342 to 863 s each on 16 vCPUs (AMD EPYC, Intel Xeon).", "melt and quench of the insulator on the channel with PET-MAD, 10 runs (232 atoms): 573 to 1,317 s each on 16 vCPUs (AMD EPYC, Intel Xeon).", "r²SCAN relaxation of the stack in our DFT code, 10 runs (232 atoms): 196 to 885 s each on 16 vCPUs (AMD EPYC, Intel Xeon)."]}